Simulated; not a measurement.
{"formula": "MgZrNi2Sb2", "space_group": "I-42d", "property": "refractive index and optical absorption", "method": {"name": "r²SCAN by independent particles, moved to HSE06's gap, without excitons, local fields, phonons or spin–orbit coupling", "program": "dft", "known_error": "In our tests on 54 crystals with direct gaps over 1.2 eV, it missed the refractive index measured below the gap by 3% on average, while Abbe numbers were about a quarter too high, and absorption near the edge was often only half the measured."}, "notes": ["If p, d or f levels of Sb form a band edge, spin–orbit coupling mixes them, which can brighten a weak or forbidden transition, though not one that parity forbids.", "The onsets share the error of HSE06's gap. In our tests on eight compounds of Cr, Fe, Co or Ni without moments, HSE06's gap was always wider than the measured one, by 0.5 to 2.3 eV, about as much as it lay above plain r²SCAN's."], "caution": "The crystal's structure or ground state is in some doubt; see the notes after the results.", "values": {"refractive_index_at_long_wavelengths": 4.3, "electronic_permittivity": 18.5, "refractive_index_at_589_nm": 4.35, "refractive_index_at_589_nm_by_polarisation": {"across c": 4.53, "along c": 3.96}, "birefringence_at_long_wavelengths": 0.062, "birefringence_at_589_nm": 0.574, "abbe_number": null, "onset_of_direct_absorption_at_1_per_μm_eV": 1.1, "onset_above_band_gap_eV": 0.7, "onset_of_direct_absorption_at_10_per_μm_eV": 1.33, "direct_absorption_at_589_nm_per_μm": 41, "efficiency_of_an_ideal_solar_cell_0.5_μm_thick_by_direct_absorption_percent": 6.2}, "structure": {"cell": {"a": 6.079, "c": 12.156}, "sites": [["Mg", "4a", 0, 0, 0], ["Zr", "4b", 0, 0, 0.5], ["Ni", "8d", 0.261, 0.25, 0.125], ["Sb", "8c", 0, 0, 0.2457]], "relaxed_in": "r²SCAN", "starting_structure": "a calculated one from the Open Quantum Materials Database"}, "ground_state": {"method": "r²SCAN", "program": "dft", "energy_above_hull_meV_per_atom": 0, "magnetic_order": "none"}, "notes_on_the_results": {"notes": ["Every transition is moved up by 0.06 eV, which makes the least direct gap 0.41 eV, as in HSE06. That is also its band gap.", "The transition across r²SCAN's least direct gap, at Γ, is forbidden or nearly so: its Kane energy 2|p|²/m is under 0.01 eV. The first transition at that point whose mean Kane energy is 1 eV or more lies 1.15 eV higher.", "Direct absorption that is under 1 per μm, but can still matter in a thick piece, begins at the least direct gap of 0.41 eV.", "The polarisations' onsets lie close together: their spread, from where one reaches 1 per μm to where all do, is 0.01 eV.", "Up to 7 eV, the mean ε₂, smoothed, has peaks of 18 at 2.6 eV and 19 at 3.6 eV.", "Light of 589 nm lies above the direct gap, so the index there is the real part of a complex one, which we haven't tested and which can change fast with the wavelength. The mean index doesn't rise from 656 nm to 486, where it is 4.59 and 4.18, so it has no Abbe number.", "Sunlight (AM1.5G) offers 66.9 mA/cm² above the band gap of 0.41 eV, of which a film 500 nm thick on a mirror, with no reflection at its front, absorbs 44.4. With only the radiative loss of a perfect absorber with that gap, a film's efficiency would be 6.2%.", "The remaining notes are on the crystal's structure and ground state.", "Without spin–orbit coupling, a narrow gap in r²SCAN of a compound of Sb, Te, Hg or Tl can be too wide as well as too narrow."]}, "run_times": {"this_property": ["HSE06 single point with band energies (12 atoms, 75 k-points, bands at 3 k-points): 60 s on 16 vCPUs (AMD EPYC).", "r²SCAN single point with independent-particle optics, 2 runs (12 atoms, 147 k-points): 29 s (1 k-point for the optics, 45 empty bands) and 10 min (75 empty bands) on 4 vCPUs (AMD EPYC).", "Together these used 59 vCPU-minutes."]}}